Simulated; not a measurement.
{"formula": "K4Na3AgCl8", "space_group": "R-3m", "property": "electric field gradients and quadrupole couplings", "method": {"name": "r²SCAN+rVV10", "program": "dft", "known_error": "In our tests on 74 crystals, 83 quadrupole couplings of various elements lay typically 10% from the measured ones, and within 25% four times in five, though small ones can be far off."}, "notes": ["The gradients are for atoms at rest. Vzz is the tensor's principal value of largest size. A coupling is the size of eQVzz/h, for the isotope's tabulated quadrupole moment Q (Stone, IAEA, INDC(NDS)-0833, 2021). A site's number counts its element's sites in the structure's order.", "The remaining notes are on the crystal's structure and ground state.", "r²SCAN+rVV10 puts Cu's and Ag's filled d levels too high, so such a compound's gap is typically 1 to 2 eV too narrow, and can close."], "values": {"sites": {"K1": {"Vzz_1e21_V_per_m2": -1.05, "asymmetry": 0.0, "isotope": "39K", "quadrupole_coupling_size_MHz": 1.53, "highest_NQR_line_MHz": 0.766}, "K2": {"Vzz_1e21_V_per_m2": -1.12, "asymmetry": 0.15, "isotope": "39K", "quadrupole_coupling_size_MHz": 1.63, "highest_NQR_line_MHz": 0.817}, "Na": {"Vzz_1e21_V_per_m2": 0.29, "asymmetry": 0.08, "isotope": "23Na", "quadrupole_coupling_size_MHz": 0.739, "highest_NQR_line_MHz": 0.37}, "Ag": {"Vzz_1e21_V_per_m2": 1.89, "asymmetry": 0.0}, "Cl1": {"Vzz_1e21_V_per_m2": -0.26, "asymmetry": 0.0, "Vzz_axis": "along c", "isotope": "35Cl", "quadrupole_coupling_size_MHz": 0.514, "highest_NQR_line_MHz": 0.257}, "Cl2": {"Vzz_1e21_V_per_m2": 2.42, "asymmetry": 0.13, "Vzz_axis": "along its bonds to Ag and K", "isotope": "35Cl", "quadrupole_coupling_size_MHz": 4.77, "highest_NQR_line_MHz": 2.39}}}, "structure": {"cell": {"a": 8.284, "c": 20.545}, "sites": [["K", "3a", 0, 0, 0], ["K", "9e", 0.5, 0, 0], ["Na", "9d", 0.5, 0, 0.5], ["Ag", "3b", 0, 0, 0.5], ["Cl", "6c", 0, 0, 0.2405], ["Cl", "18h", 0.1662, 0.8338, 0.5733]], "relaxed_in": "r²SCAN+rVV10", "starting_structure": "a calculated one from the Alexandria database"}, "ground_state": {"method": "r²SCAN+rVV10", "program": "dft", "energy_above_hull_meV_per_atom": 23, "magnetic_order": "none"}, "notes_on_the_results": {"notes": ["By Löwdin's projections, Cl1's p orbital along the axis of Vzz holds 1.93 electrons, and the two across it 1.93 each on average; Cl2's p orbital along the axis of Vzz holds 1.90 electrons, and the two across it 1.93 each on average. These counts move charge from anions to cations, so they compare only between sites with like neighbours, and to about 0.03 electron. In our tests an imbalance of under 0.2 electron followed the gradient poorly.", "The remaining notes are on the crystal's structure and ground state.", "The crystal's relaxation began in space group C2/m with 16 atoms in the primitive cell, and ended within 0.03 Å of the higher symmetry of space group R-3m."]}, "run_times": {"this_property": ["r²SCAN+rVV10 single point with electric field gradients (16 atoms, 120 k-points): 17 s on 16 vCPUs (Intel Xeon).", "r²SCAN+rVV10 single point (16 atoms, 120 k-points): 21 s on 16 vCPUs (Intel Xeon).", "Together these used 10 vCPU-minutes."]}}